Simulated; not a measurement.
{"formula": "Ca11Re4O24", "space_group": "I4_1", "property": "orbital make-up of the electronic states", "method": {"name": "r²SCAN, with Löwdin's projections of the states", "program": "our DFT code", "known_error": "In our tests on 61 crystals, our DFT code and VASP agreed within 0.05 eV on a centre and 1 point on a share nine times in ten, but another choice of orbitals often changes a share by 10 to 60% of itself, and typically moves a centre by 0.1 eV, or by 0.3 for an early metal's d and 0.7 for a metal's p."}, "notes": ["Our DFT code projects the states on free atoms' orbitals, made orthogonal by Löwdin's method, and our own script averages over energy, so counts and shares are approximate.", "A shell's centre is the mean energy of the middle 80% of its filled states, over all its element's atoms, and its marks are the means around their 10% and 90% points. Its count includes its share of the bonds, so a formally empty shell has one too.", "What a shell has below the lowest energy that is counted, as in the 2s bands of N, O and F, is left out, so its count can be short.", "Energies are from the Fermi level, and states are counted down to −12 eV. A shell may have gaps between its marks, so its centre is a mean and needn't be a level. Weight in a distant band can pull a mark far out, and the centre too.", "Densities of states are of both spins, and are converged to about 5%, except beside narrow peaks and in dips. Those at the Fermi level are averaged over about 0.1 eV, so beside a steep edge they take in its tail.", "The rest of the states lies in shells that aren't named, such as most elements' outer s, or in no orbital, as between the atoms. Most metals' empty p shells aren't projected on, so their neighbours' counts and shares take in part of that weight.", "The empty d shell of Ca is projected on for the shares, and not for the counts.", "The d shell of Ca is wide enough to take in part of the neighbours' states, so its weight at the Fermi level can be too high.", "These states are calculated without spin–orbit coupling, which would split Re 5d.", "The remaining notes are on the crystal's structure and ground state.", "Without a U, r²SCAN can turn an insulating oxide or halide with moments into a metal.", "The magnetic orders were compared without spin–orbit coupling, which is strong on Re, and can change which is lowest.", "r²SCAN can give a metal moments that are too large, or that the real one lacks, and can choose the wrong order."], "caution": "The crystal's structure or ground state is in some doubt; see the notes after the results.", "structure": {"cell": {"a": 11.023, "c": 16.282}, "sites": [["Ca", "4a", 0, 0, 0], ["Ca", "4a", 0, 0, 0.2098], ["Ca", "4a", 0, 0, 0.5107], ["Ca", "8b", 0.0182, 0.2787, 0.0849], ["Ca", "8b", 0.0186, 0.7816, 0.6743], ["Ca", "8b", 0.1986, 0.2689, 0.5161], ["Ca", "8b", 0.201, 0.7681, 0.2469], ["Re", "8b", 0.0009, 0.2486, 0.8796], ["Re", "8b", 0.0001, 0.2412, 0.3805], ["O", "8b", 0.0122, 0.1945, 0.2665], ["O", "8b", 0.0131, 0.708, 0.4949], ["O", "8b", 0.0841, 0.6707, 0.9636], ["O", "8b", 0.0869, 0.1694, 0.7955], ["O", "8b", 0.1045, 0.3824, 0.8602], ["O", "8b", 0.1042, 0.883, 0.8993], ["O", "8b", 0.1023, 0.6844, 0.8007], ["O", "8b", 0.107, 0.1821, 0.9569], ["O", "8b", 0.1047, 0.6134, 0.347], ["O", "8b", 0.1103, 0.1165, 0.4157], ["O", "8b", 0.133, 0.3444, 0.3706], ["O", "8b", 0.1459, 0.835, 0.3892]], "relaxed_in": "r²SCAN", "starting_structure": "a measured one from the Crystallography Open Database"}, "values": {"filled_shells": {"Re 5d": {"electrons_per_atom": 3.9, "centre_eV": -6.93, "lower_mark_eV": -7.6, "upper_mark_eV": -3.9}, "O 2p": {"electrons_per_atom": 5.1, "centre_eV": -4.38, "lower_mark_eV": -7.1, "upper_mark_eV": -2.8}}, "states_at_the_fermi_level_per_eV_per_atom": 0.12, "mean_states_per_eV_per_atom_in_ranges_from_the_fermi_level": {"−1.5 to 0 eV": 0.034, "−0.3 to 0 eV": 0.17, "0 to 0.3 eV": 0.14, "0 to 1.5 eV": 0.38}, "shares_at_the_fermi_level_percent": {"Re 5d": 53, "O 2p": 37, "Ca 3d": 6, "the rest": 4}, "states_at_the_fermi_level_per_eV_per_atom_of_its_element": {"Ca 3d": 0.026, "Re 5d": 0.65, "O 2p": 0.075}}, "ground_state": {"method": "r²SCAN", "program": "our DFT code", "energy_above_hull_meV_per_atom": 1, "magnetic_order": "ferromagnetic", "kind_of_order_is_decided_in_this_method": false}, "notes_on_the_results": {"notes": ["Within 1.5 eV of the Fermi level the density of states, per eV and atom and averaged over about 0.1 eV, is highest (0.96) at +0.45 eV. It stays above half of that from +0.28 to +0.62 eV. Unaveraged, it is under 0.002, as in a gap or a very light band, from about −2.36 to −0.26 eV.", "The remaining notes are on the crystal's structure and ground state.", "The magnetic order is undecided, since the lowest states are too close to rank with confidence.", "The ground state's Fermi level lies about 0.3 eV above a gap of about 2.1 eV, with 4 electrons between them for every 78 atoms."]}, "run_times": {"this_property": ["Our DFT code, r²SCAN single point with density of states, 2 runs (78 atoms, 5×5×5 k-mesh, 8×8×8 k-mesh for the density of states, spin-polarised): 28 to 33 min each on 16 vCPUs (AMD EPYC).", "Of these, the runs added for the analysis of the shells (methods run: r²SCAN) used 8.7 vCPU-hours.", "Of these, the runs added for the analysis of the Fermi level (methods run: r²SCAN) used 7.3 vCPU-hours.", "A calculation may also rest on runs that weren't added for it."]}}